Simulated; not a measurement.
{"formula": "CrPt3", "space_group": "Pm-3m", "property": "plasma frequency and Fermi velocity", "method": {"name": "r²SCAN", "program": "The DFT code and BoltzTraP2 26.3.1", "known_error": "In our tests on 28 metals, its plasma frequencies missed the measured ones by 13% in the median and were mostly too high, most of all in the magnets Fe and FeSn, at 1.7 and 2.6 times the measured."}, "notes": ["BoltzTraP2 interpolated the bands from 1467 irreducible k-points. The sums over the Fermi surface are at 300 K, without spin–orbit coupling, averaged over magnetic domains. The plasma frequency is Drude's, unscreened. All electrons are taken to have one mean free path λ, which isn't calculated. Correlations that make electrons heavier are left out.", "These are the figures of the magnetic order that is given, and can change much with that order.", "The remaining notes are on the crystal's structure and ground state.", "A non-collinear magnetic order, of which none was calculated, may be lower.", "r²SCAN can give a metal moments that are too large, or that the real one lacks, and can choose the wrong order."], "caution": "The crystal's structure or ground state is in some doubt; see the notes after the results.", "values": {"plasma_frequency_eV": 3.91, "rms_fermi_velocity_1e5_m_per_s": 2.6, "resistivity_times_mean_free_path_1e-16_ohm_m2": 9.76}, "structure": {"cell": {"a": 3.9}, "sites": [["Cr", "1a", 0, 0, 0], ["Pt", "3c", 0, 0.5, 0.5]], "relaxed_in": "r²SCAN", "starting_structure": "a measured one from the Crystallography Open Database"}, "ground_state": {"method": "r²SCAN", "program": "dft", "energy_above_hull_meV_per_atom": 0, "magnetic_order": "antiferromagnetic", "kind_of_order_is_decided_in_this_method": false}, "notes_on_the_results": {"notes": ["The remaining notes are on the crystal's structure and ground state.", "Learned potentials relaxed some other structures of this formula and put them higher, and DFT didn't calculate them, so one may still be lower.", "The magnetic order is undecided, since the lowest states are too close to rank with confidence.", "In its magnetic order, a distortion strains the crystal by up to 0.5% and shifts atoms by up to 0.04 Å, which is averaged out in the structure that is given."]}, "run_times": {"this_property": ["r²SCAN single point with band energies, 14 runs (16 atoms, 864 k-points, spin-polarised): from 40 s (bands at 98 k-points) to 2.2 min (bands at 299 k-points) on 16 vCPUs, summing to 19 min.", "BoltzTraP2, band interpolation and Boltzmann transport, 5 runs (16 atoms): from 5 s (32 bands, 98 irreducible k-points) to 30 s (36 bands, 1,467 irreducible k-points) on 4 vCPUs (AMD EPYC), summing to 63 s.", "Together these used 5.1 vCPU-hours."]}}